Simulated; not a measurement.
{"material": "amorphous SiO₂/largely crystalline HfO₂ with an oxide layer of Sr, at 10.9×10¹⁴ cations/cm²", "family": "thinner and thicker dipole layers between amorphous silica and largely crystalline hafnia", "design": {"dopant": "Sr", "codopant": null, "share": 50, "cations": 12}, "added_cations_1e14_per_cm2": {"Sr": 10.88}, "method": "Learned potentials made this structure. NEP89 quenched the two films, and PET-MAD relaxed them, and then, with every mass set to 25 u, melted the middle of the stack at 5000 K, held it at 3200 K for 4.5 ps, cooled it to 1400 K in 9 ps and then to 100 K, and relaxed it. r²SCAN at 500 eV (PAW, Γ point, dipole correction) then relaxed it for up to 12 steps, towards 0.12 eV/Å. Atoms tagged 0 stayed where the potentials put them, and those tagged 2 moved as one body. The undoped stacks' and crystalline oxides' values were calculated beforehand in the DFT code, with the same PAW files. A threshold shift is the vacuum step of a blank, which is the same stack with a layer of HfO₂, less this stack's. The blank's layer has as many cations as this one. What HSE06 adds to the blank is taken from a blank with eight. No cell was tested for whether bonds still join the silica to the hafnia.", "check_against_measurements": "At this dose the method failed its check. With La, Al and Y, mean shifts from the blank were 0.37 V off, where predicting no shift gives 0.29, though the three came out in the measured order. From the stack with no layer, which wasn't the check's zero, they were 0.20 V off. The measured values were interpolated or scaled from other doses, and the other elements and quantities are unchecked at this one. Measured with Sr alone, in other stacks: the most negative of five caps of unknown dose (Kirsch et al., Applied Physics Letters, 2008), whose shifts were 0.25 to 0.6 V in size (Sivasubramani et al., VLSI Symposium 2007).", "limits": "There is no silicon channel, gate metal or fixed charge, and the layer was put at the interface by hand. The potentials have no explicit long-range electrostatics. PET-MAD's energies favour large dipoles more than r²SCAN's do, so it probably exaggerates differences between layers. The slab's free faces can set its gap. The melt's height is fixed by an assumed volume for each oxide, which the added thickness mostly repeats.", "note": "This is one small glass. Its step scatters from glass to glass by 0.6 to 1.2 V, depending on the layer, so only the mean of many is a prediction. A state's shares are as the DFT code divides it among the atoms, and another division would give other shares.", "zero_of_the_shifts": "The blank only adds HfO₂ to HfO₂, which should shift nothing, yet its vacuum step lies 0.41 ± 0.05 V from that of the stack with no layer, for an unknown cause. So the zero of these shifts is unsure by about that much, and those from the blank were mostly more negative than the measured ones.", "threshold_shift_of_all_cells_V": {"mean": -1.608, "standard_error": 0.092, "cells": 128, "mean_from_the_stack_with_no_layer": -1.198}, "r2SCAN": {"vacuum_step_hafnia_less_silica_eV": -0.795, "slab_gap_eV": 3.779, "highest_filled_state_shares": {"O": 0.94, "Si": 0.0, "Hf": 0.04, "Sr": 0.03}, "lowest_empty_state_shares": {"O": 0.6, "Si": 0.07, "Hf": 0.02, "Sr": 0.31}, "threshold_shift_V": -0.981, "largest_force_left_eV_per_angstrom": 0.113, "dopants": {"Sr": {"effective_coordination_number": 4.89, "oxygen_bond_angstrom": 2.486, "share_of_its_oxygens_on_Si": 0.55, "share_of_its_oxygens_on_Hf": 0.5}}, "Si_O_Si_bridges": 40, "oxygens_on_one_Si": 16, "O_O_bonds": 0}, "structure_from_the_learned_potentials": {"cell_angstrom": [10.5, 10.5, 30.0], "elements": "O Si O Si O O O O O O Si O Si O O O O Si O Si O O O Si O O Si O O O O Si Si Si O O Si O Si O O O O O O O Si Si Si O Si O Si Si O Si O O O O Si O Si Si O O O O O O Si O O Hf O O O O O O O Hf O O Hf O O Hf Hf Hf Hf O O O O O Hf O O O O O Hf O Hf Hf Hf O Hf O Hf Hf O O O Hf O Hf Hf O O O O Hf O O O O O O Hf O O Hf O O Hf O O Hf Hf O O O O Sr O Sr Sr O O Sr Sr Sr O O O Sr Sr O Sr Sr O Sr O O Sr O", "tags": "100011000101101101011011100110011111000111001110001001111000010000000100112112122211122211122211212112212121122112112112212212222112221121122211111111111111111111111111", "positions_angstrom": [[9.476, 3.309, 10.475], [8.499, 0.38, 6.226], [6.005, 5.307, 7.818], [9.253, 5.872, 6.76], [7.443, 2.138, 11.678], [6.967, 3.748, 9.707], [2.183, 1.842, 8.006], [8.112, 10.235, 7.669], [0.698, 2.908, 6.086], [6.257, 8.9, 8.985], [9.8, 2.844, 6.933], [9.358, 8.832, 9.761], [10.383, 2.045, 9.888], [5.594, 0.103, 7.199], [1.815, 2.527, 16.61], [9.802, 0.693, 10.62], [1.512, 9.627, 7.675], [6.08, 7.749, 10.09], [10.091, 1.973, 8.27], [9.081, 7.23, 9.635], [4.322, 4.107, 9.556], [7.318, 10.379, 5.214], [6.337, 0.945, 9.567], [4.361, 5.369, 10.709], [5.24, 0.863, 12.038], [7.854, 5.862, 5.928], [1.434, 7.113, 5.911], [1.093, 5.339, 16.279], [2.872, 8.559, 9.637], [1.994, 0.681, 5.646], [9.397, 4.352, 7.299], [9.135, 9.768, 11.062], [0.313, 4.694, 15.014], [2.33, 2.641, 15.037], [7.528, 5.429, 15.835], [3.042, 6.366, 11.048], [5.011, 2.874, 6.011], [5.503, 6.865, 5.71], [4.252, 7.87, 5.718], [5.226, 6.413, 9.802], [7.52, 10.012, 11.384], [1.307, 2.238, 10.651], [9.069, 6.907, 8.024], [4.816, 9.271, 5.002], [7.563, 7.18, 10.419], [3.756, 3.369, 14.933], [7.944, 3.573, 11.018], [2.5, 8.381, 8.067], [2.096, 2.129, 6.402], [8.59, 2.023, 6.203], [3.374, 8.016, 11.108], [5.71, 4.23, 5.43], [5.738, 3.947, 8.694], [8.041, 3.922, 16.137], [7.865, 4.614, 12.188], [6.598, 0.842, 11.202], [9.558, 3.732, 15.547], [1.685, 7.072, 7.531], [0.053, 6.23, 5.793], [9.991, 10.393, 5.92], [1.025, 9.971, 6.145], [4.774, 4.703, 12.051], [6.66, 10.376, 8.381], [6.28, 5.552, 6.217], [3.852, 8.416, 7.185], [5.303, 1.534, 5.129], [3.381, 3.003, 5.976], [5.571, 2.79, 7.555], [1.128, 8.597, 5.316], [2.244, 1.109, 14.46], [5.718, 0.02, 5.576], [2.946, 6.941, 5.226], [2.322, 7.582, 18.891], [6.328, 1.5, 17.119], [6.42, 9.222, 23.178], [8.193, 5.671, 21.289], [4.475, 7.666, 20.74], [6.417, 3.975, 23.179], [1.123, 5.308, 21.232], [8.17, 3.649, 24.99], [8.169, 8.9, 24.991], [4.667, 5.089, 23.473], [1.267, 7.838, 21.099], [1.144, 10.436, 21.336], [10.117, 1.388, 20.849], [9.918, 9.223, 23.174], [1.176, 1.207, 24.938], [8.168, 10.338, 23.464], [2.928, 1.053, 20.867], [1.168, 9.211, 19.443], [8.181, 4.405, 19.551], [9.921, 1.248, 22.983], [4.67, 1.207, 24.937], [2.916, 3.976, 23.18], [5.123, 3.027, 17.853], [3.249, 5.019, 19.15], [4.67, 10.337, 23.465], [4.968, 7.266, 16.718], [1.166, 3.647, 24.998], [5.197, 0.284, 16.118], [1.449, 2.277, 20.393], [6.419, 6.499, 22.988], [2.918, 7.753, 24.569], [6.372, 5.526, 19.272], [2.918, 2.5, 24.565], [6.248, 6.769, 20.901], [9.919, 2.502, 24.566], [9.508, 3.103, 20.17], [6.797, 7.291, 16.135], [1.164, 8.9, 24.992], [1.168, 5.087, 23.472], [2.834, 6.523, 20.651], [8.034, 8.261, 17.347], [2.921, 1.253, 22.977], [8.043, 0.453, 17.274], [4.953, 3.996, 19.628], [4.664, 3.647, 24.993], [10.116, 6.679, 20.859], [8.193, 9.625, 18.912], [9.922, 3.972, 23.179], [8.161, 1.21, 24.935], [9.756, 8.299, 19.562], [1.175, 6.459, 24.941], [1.167, 10.339, 23.464], [9.999, 0.323, 19.175], [2.923, 6.503, 22.985], [2.917, 9.227, 23.183], [9.918, 6.499, 22.988], [8.17, 6.459, 24.943], [10.348, 5.754, 13.912], [6.263, 1.205, 20.847], [6.417, 1.249, 22.979], [4.67, 8.896, 24.991], [6.419, 7.751, 24.57], [6.27, 0.383, 19.003], [6.797, 3.076, 20.297], [9.919, 7.755, 24.567], [4.707, 5.222, 21.367], [0.908, 9.486, 17.369], [6.416, 2.502, 24.563], [8.17, 5.089, 23.47], [4.669, 6.456, 24.947], [6.986, 8.346, 19.965], [4.712, 10.477, 21.396], [7.063, 2.76, 15.554], [5.044, 9.516, 13.7], [5.046, 8.317, 11.274], [8.505, 6.886, 12.855], [10.376, 7.278, 17.215], [2.863, 10.426, 19.205], [8.168, 3.561, 17.704], [0.772, 4.792, 11.756], [1.058, 4.0, 18.862], [5.732, 3.186, 13.489], [8.155, 0.344, 21.159], [1.235, 3.584, 14.183], [9.807, 9.215, 12.389], [2.887, 0.313, 16.792], [10.169, 1.145, 16.838], [6.806, 8.01, 14.351], [3.516, 1.675, 9.696], [3.631, 5.164, 16.681], [2.803, 8.868, 12.316], [4.734, 8.831, 18.746], [4.402, 2.372, 20.627], [9.988, 6.355, 10.584], [1.221, 0.185, 12.486], [9.778, 5.665, 19.097]]}, "structure_after_r2SCAN": {"cell_angstrom": [10.5, 10.5, 30.0], "elements": "O Si O Si O O O O O O Si O Si O O O O Si O Si O O O Si O O Si O O O O Si Si Si O O Si O Si O O O O O O O Si Si Si O Si O Si Si O Si O O O O Si O Si Si O O O O O O Si O O Hf O O O O O O O Hf O O Hf O O Hf Hf Hf Hf O O O O O Hf O O O O O Hf O Hf Hf Hf O Hf O Hf Hf O O O Hf O Hf Hf O O O O Hf O O O O O O Hf O O Hf O O Hf O O Hf Hf O O O O Sr O Sr Sr O O Sr Sr Sr O O O Sr Sr O Sr Sr O Sr O O Sr O", "tags": "100011000101101101011011100110011111000111001110001001111000010000000100112112122211122211122211212112212121122112112112212212222112221121122211111111111111111111111111", "positions_angstrom": [[9.474, 3.325, 10.482], [8.499, 0.38, 6.226], [6.005, 5.307, 7.818], [9.253, 5.872, 6.76], [7.469, 2.102, 11.66], [6.974, 3.648, 9.651], [2.183, 1.842, 8.006], [8.112, 10.235, 7.669], [0.698, 2.908, 6.086], [6.304, 8.839, 8.939], [9.8, 2.844, 6.933], [9.535, 8.845, 9.748], [10.384, 2.065, 9.884], [5.594, 0.103, 7.199], [1.732, 1.837, 16.361], [9.846, 0.71, 10.618], [1.512, 9.627, 7.675], [6.196, 7.693, 10.082], [10.091, 1.973, 8.27], [9.21, 7.252, 9.617], [4.311, 4.115, 9.496], [7.318, 10.379, 5.214], [6.333, 0.917, 9.567], [4.354, 5.298, 10.708], [5.27, 0.784, 11.997], [7.854, 5.862, 5.928], [1.434, 7.113, 5.911], [0.897, 4.642, 16.042], [2.88, 8.649, 9.613], [1.994, 0.681, 5.646], [9.397, 4.352, 7.299], [9.222, 9.766, 11.054], [0.243, 4.081, 14.677], [2.424, 2.246, 14.918], [7.223, 4.694, 15.426], [3.114, 6.405, 10.829], [5.011, 2.874, 6.011], [5.503, 6.865, 5.71], [4.252, 7.87, 5.718], [5.529, 6.204, 10.057], [7.596, 9.983, 11.334], [1.332, 2.284, 10.584], [9.069, 6.907, 8.024], [4.816, 9.271, 5.002], [7.719, 7.259, 10.415], [3.653, 3.269, 14.98], [7.919, 3.541, 10.993], [2.5, 8.381, 8.067], [2.096, 2.129, 6.402], [8.59, 2.023, 6.203], [3.424, 8.029, 11.029], [5.71, 4.23, 5.43], [5.738, 3.947, 8.694], [7.935, 3.253, 15.715], [7.651, 4.626, 12.088], [6.641, 0.799, 11.198], [9.395, 3.184, 14.991], [1.685, 7.072, 7.531], [0.053, 6.23, 5.793], [9.991, 10.393, 5.92], [1.025, 9.971, 6.145], [4.29, 4.475, 12.033], [6.66, 10.376, 8.381], [6.28, 5.552, 6.217], [3.852, 8.416, 7.185], [5.303, 1.534, 5.129], [3.381, 3.003, 5.976], [5.571, 2.79, 7.555], [1.128, 8.597, 5.316], [2.737, 0.802, 14.208], [5.718, 0.02, 5.576], [2.946, 6.941, 5.226], [2.322, 6.826, 18.437], [6.382, 0.769, 16.787], [6.417, 8.476, 22.777], [8.19, 4.923, 20.89], [4.471, 6.928, 20.349], [6.414, 3.229, 22.778], [1.118, 4.585, 20.846], [8.167, 2.903, 24.589], [8.167, 8.155, 24.59], [4.665, 4.344, 23.072], [1.292, 7.111, 20.67], [1.153, 9.703, 20.935], [10.129, 0.669, 20.468], [9.915, 8.478, 22.774], [1.173, 0.461, 24.537], [8.165, 9.592, 23.064], [2.927, 0.36, 20.486], [1.177, 8.49, 19.045], [8.176, 3.69, 19.148], [9.919, 0.503, 22.583], [4.667, 0.461, 24.536], [2.913, 3.23, 22.779], [5.162, 2.158, 17.568], [3.239, 4.305, 18.774], [4.667, 9.591, 23.065], [4.91, 6.914, 16.375], [1.164, 2.901, 24.597], [5.2, -0.435, 15.884], [1.439, 1.587, 20.073], [6.416, 5.754, 22.587], [2.915, 7.007, 24.168], [6.358, 4.806, 18.845], [2.915, 1.754, 24.164], [6.242, 6.017, 20.506], [9.916, 1.757, 24.165], [9.482, 2.324, 19.672], [6.71, 6.658, 15.794], [1.161, 8.154, 24.591], [1.166, 4.342, 23.071], [2.846, 5.778, 20.275], [7.962, 7.509, 17.038], [2.918, 0.507, 22.577], [8.082, -0.323, 16.927], [4.942, 3.27, 19.205], [4.662, 2.901, 24.592], [10.12, 5.95, 20.48], [8.203, 8.928, 18.616], [9.919, 3.226, 22.778], [8.159, 0.464, 24.534], [9.761, 7.582, 19.194], [1.172, 5.714, 24.541], [1.164, 9.594, 23.064], [10.041, -0.412, 18.802], [2.92, 5.757, 22.584], [2.914, 8.482, 22.782], [9.915, 5.753, 22.587], [8.168, 5.713, 24.542], [10.463, 5.269, 13.632], [6.259, 0.539, 20.488], [6.414, 0.504, 22.578], [4.667, 8.151, 24.59], [6.417, 7.005, 24.169], [6.349, -0.32, 18.672], [6.796, 2.397, 19.937], [9.916, 7.009, 24.166], [4.701, 4.49, 20.969], [0.897, 8.761, 16.958], [6.414, 1.756, 24.162], [8.168, 4.343, 23.069], [4.666, 5.711, 24.546], [7.005, 7.618, 19.648], [4.712, 9.759, 20.974], [7.022, 2.017, 15.179], [5.166, 9.32, 13.577], [5.078, 8.309, 11.144], [8.712, 6.704, 12.72], [10.238, 6.592, 16.896], [2.83, 9.744, 18.809], [8.184, 2.906, 17.267], [1.07, 4.692, 11.534], [1.044, 3.264, 18.47], [5.599, 3.163, 13.483], [8.166, -0.388, 20.758], [1.23, 2.96, 13.945], [9.903, 9.235, 12.384], [2.88, -0.368, 16.413], [10.152, 0.421, 16.499], [6.834, 7.532, 14.092], [3.559, 1.658, 9.684], [3.272, 5.195, 16.522], [2.854, 8.772, 12.295], [4.783, 8.276, 18.499], [4.405, 1.681, 20.286], [10.125, 6.329, 10.516], [1.351, 0.21, 12.385], [9.774, 4.952, 18.735]]}, "run_times": ["melt and quench of 2 cells with the learned potential PET-MAD, 64 runs (168 atoms): 3,206 to 5,577 s each on 4 vCPUs (AMD EPYC, Intel Xeon).", "r²SCAN relaxation, 128 runs (168 atoms): 98 to 1,326 s each on 16 vCPUs (AMD EPYC, Intel Xeon).", "HSE06 single point, 4 runs (168 atoms): 426 to 1,154 s each on 16 vCPUs (AMD EPYC, Intel Xeon)."]}